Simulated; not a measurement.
{"formula": "KTlZnCl6", "space_group": "P312", "property": "refractive index and optical absorption", "method": {"name": "r²SCAN+rVV10 by independent particles, moved to HSE06's gap, without excitons, local fields, phonons or spin–orbit coupling", "program": "dft", "known_error": "In our tests on 54 crystals with direct gaps over 1.2 eV, it missed the refractive index measured below the gap by 3% on average, while Abbe numbers were about a quarter too high, and absorption near the edge was often only half the measured."}, "notes": ["If p, d or f levels of Tl form a band edge, spin–orbit coupling mixes them, which can brighten a weak or forbidden transition, though not one that parity forbids, and can shrink the spread between polarisations.", "The onsets share the error of HSE06's gap. In our tests on 31 oxides and halides of Zn, Cd, Ga, In, Ge, Sn or Sb, HSE06's gap was nearly always narrower than the measured one, by 0.55 eV on average.", "The remaining notes are on the crystal's structure and ground state.", "The gap of a halide in r²SCAN+rVV10 is typically 25 to 35% too narrow, by our tests."], "structure": {"cell": {"a": 6.542, "c": 6.71}, "sites": [["K", "1a", 0, 0, 0], ["Tl", "1d", "1/3", "2/3", 0.5], ["Zn", "1f", "2/3", "1/3", 0.5], ["Cl", "6l", 0.3775, 0.0162, 0.7162]], "relaxed_in": "r²SCAN+rVV10", "starting_structure": "a calculated one from the Alexandria database"}, "values": {"refractive_index_at_long_wavelengths": 1.81, "electronic_permittivity": 3.26, "refractive_index_at_589_nm": 1.86, "refractive_index_at_589_nm_by_polarisation": {"across c": 1.87, "along c": 1.82}, "birefringence_at_long_wavelengths": 0.042, "birefringence_at_589_nm": 0.052, "abbe_number": 22, "onset_of_direct_absorption_at_1_per_μm_eV": 3.78, "onset_above_band_gap_eV": 0.14, "onset_of_direct_absorption_at_10_per_μm_eV": 4.14, "direct_absorption_at_589_nm_per_μm": 0, "efficiency_of_an_ideal_solar_cell_0.5_μm_thick_by_direct_absorption_percent": 0.4}, "ground_state": {"method": "r²SCAN+rVV10", "program": "dft", "energy_above_hull_meV_per_atom": 14, "magnetic_order": "none"}, "notes_on_the_results": {"notes": ["Every transition is moved up by 0.82 eV, which makes the least direct gap 3.67 eV, as in HSE06. The band gap in HSE06 is 3.63 eV, and without phonons nothing is absorbed between the two.", "The transition across r²SCAN+rVV10's least direct gap, at Γ, is weak: its Kane energy 2|p|²/m is 0.01 eV, as a mean over polarisations (0.02 across c and 0.00 along c). That is summed over the 2 transitions within about 0.03 eV of the lowest. The first transition at that point whose mean Kane energy is 1 eV or more lies 0.45 eV higher.", "Some polarisation reaches 1 per μm at 3.75 eV, and at 3.95 eV all of them do, a spread of 0.20 eV. By axis, it is first reached at 3.75 eV across c and 3.95 eV along c.", "Up to 11 eV, the mean ε₂, smoothed by 0.1 eV, has 6 peaks, of which the lowest in energy and the most prominent are 2.2 at 4.4 eV, 1.7 at 5.2 eV, 3.0 at 6.2 eV and 5.8 at 9.0 eV."]}, "run_times": {"this_property": ["HSE06 single point with band energies (9 atoms, 4×4×4 k-mesh, bands at 2 k-points): 38 s on 16 vCPUs (Intel Xeon).", "r²SCAN+rVV10 single point with independent-particle optics (9 atoms, 81 k-points, 83 bands, k·p interpolation between the k-points): 32 s on 4 vCPUs (Intel Xeon).", "r²SCAN+rVV10 single point with independent-particle optics (9 atoms, 81 k-points, 1 k-point for the optics, 20 empty bands): 44 s on 4 vCPUs (Intel Xeon).", "Together these used 15 vCPU-minutes."]}}